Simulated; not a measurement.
{"formula": "AcFePuO6", "space_group": "P312", "property": "band gap", "method": {"name": "HSE06, without phonons or spin–orbit coupling", "program": "dft", "known_error": "We have no test on such magnets, and in our tests on four magnetic dioxides of actinides HSE06 missed the measured gap by 0.3 eV on average."}, "notes": ["Whether the gap is direct is judged in the zone of the magnetic cell, which is twice as large as the crystal's primitive cell and folds its bands.", "Excitations within a partly filled d shell can absorb light far below this gap.", "HSE06 with spin–orbit coupling isn't set up here for magnets.", "Spin–orbit coupling, which is left out, splits a partly filled f shell, and may change this gap markedly.", "The remaining notes are on the crystal's structure and ground state.", "A partly filled 5f shell has several states in r²SCAN, and a calculation can end in one that is up to 0.1 eV per atom above the lowest, with another gap and another ranking of the magnetic orders.", "r²SCAN puts the filled 5f levels of plutonium too high and the empty ones too low, so the real gap may be much wider than r²SCAN's, as it was by 1.5 to 2 eV in our tests of three dioxides.", "The ground state's two gaps alone don't show whether spin–orbit coupling has inverted the bands.", "r²SCAN+U can choose the wrong magnetic order, or give one to a crystal that really has none."], "caution": "The crystal's structure or ground state is in some doubt; see the notes after the results.", "structure": {"cell": {"a": 5.389, "c": 5.405}, "sites": [["Fe", "1a", 0, 0, 0], ["Ac", "1d", "1/3", "2/3", 0.5], ["Pu", "1e", "2/3", "1/3", 0], ["O", "6l", 0.3297, 0.0344, 0.7907]], "relaxed_in": "r²SCAN+U (U = 2.5 eV on Fe)", "starting_structure": "a calculated one from the Alexandria database"}, "values": {"band_gap_eV": 2.58, "gap_type": "direct", "least_direct_gap_eV": 2.58, "band_gap_with_spin_orbit_eV": null, "sizes_of_the_largest_moments_within_atomic_spheres_μB": {"Fe": 4.03, "Pu": 2.15}}, "ground_state": {"method": "r²SCAN+U", "program": "dft", "energy_above_hull_meV_per_atom": 53, "band_gap_eV": 0.86, "band_gap_with_spin_orbit_eV": 0.08, "magnetic_order": "antiferromagnetic", "kind_of_order_is_decided_in_this_method": false}, "notes_on_the_results": {"notes": ["The remaining notes are on the crystal's structure and ground state.", "The ground state's moments on plutonium are the spins alone, without the orbital moments that spin–orbit coupling brings. The real moments on plutonium, and their order, may be quite different, or they may vanish.", "The magnetic order is undecided, since the lowest states are too close to rank with confidence.", "The gap depends on the order: in r²SCAN+U and on the same k-points, another state, with a net moment of 7.0 μB per formula unit, has a gap that is 0.11 eV narrower."]}, "run_times": {"this_property": ["HSE06 single point with band energies, 2 runs (18 atoms, 32 k-points, bands at 2 k-points, spin-polarised): 3.2 to 21 min each on 32 vCPUs (Intel Xeon).", "PBEsol+U single point, 2 runs (18 atoms, 12 k-points, spin-polarised): 12 to 23 s each on 4 vCPUs (Intel Xeon).", "PBEsol+U search for the lowest filling of the orbitals (18 atoms, 12 k-points, spin-polarised, light settings): 4.5 min on 4 vCPUs (Intel Xeon).", "Together these used 13 vCPU-hours."]}}